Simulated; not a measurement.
{"step": "SiH4* + Cl* → SiH3* + HCl*", "face": "C54-TiSi₂(131)", "about": "Part of a network of reactions for the thermal atomic layer deposition of TiSi2 on itself. The slab was cut from the crystal at rev-vdW-DF2's lattice (a = 4.805, b = 8.267, c = 8.541 Å), and is 7.5 Å thick, with its lowest 50% of atoms held and Si and Ti outermost. In rev-vdW-DF2 its surface energy is 10% above that of the lowest face that was tried, (111), at chemical potentials midway between those of the film's equilibria with its two neighbouring solids. In rev-vdW-DF2's tests of this slab with Cl, CO and an adatom, a finer k-mesh than the energies' moved an energy of adsorption by up to 0.01 eV (0.8%), a wider cell (where the site was the same) by 0.008 eV (0.5%), and more held layers by 0.01 eV (0.7%), where the percentages are of those energies' mean size. By rev-vdW-DF2's static energies this ending would take up more Si even at the film's Si-poor limit, so a lone fragment here binds to a face that would probably be partly covered. The film is taken to be this form of the crystal, though it may grow in another, or be amorphous.", "method": "Plane-wave PAW DFT in our DFT code. rev-vdW-DF2 made the structures and vibrations, from starts that learned potentials proposed, and r²SCAN+rVV10, optB88-vdW and RPBE are single points on those structures. optB88-vdW is close kin to rev-vdW-DF2, so their agreement shows little, and RPBE has no dispersion, so it binds large fragments too weakly. A star marks what is adsorbed. Each fragment is alone in its cell on a clean face, where a film that grows is crowded and rough. Energies are electronic, with no zero-point energy unless they say so. The slab is Ti24Si48, with its lowest 36 atoms held, in a cell of 1.11 nm² by 25 Å, with a dipole correction. Its k-mesh is 2×2 shifted for structures and 3×3 shifted for energies, which are extrapolated from a Gaussian smearing of 0.2 eV. Each energy had a search for lower electronic states. rev-vdW-DF2's also tested for a magnet, and the other methods have spin only where it found one. Wavenumbers are with the slab held still, so by the reduced mass the stretch of a bond to one of its atoms is too low, by up to about half where that atom is much the lighter. Reactants and products are each at their lowest found, and apart, from runs that aren't among those timed here. For a metal complex that any cycle doses, a whole silane, H2, O2, O3 and N2O, that is only among the forms in which it lands from the gas. Atoms count as bonded within 1.22 times the sum of their covalent radii plus 0.1 Å, and hollows of different stacking aren't told apart.", "search": "The learned potential PET-MAD began 36 scans and 80 guesses with the bonds half made, and refined the lowest. Another learned potential climbed from 32 copies of the lowest tops. DFT tried 1 of the lowest paths, and a lower one may exist. Moves between sites and conformers are taken to be faster than the step. One calculator jumped between all these structures, which is the likely cause of any warning on its trajectory's energy.", "known_errors": ["Against 15 barriers of small molecules on Ru, Rh, Ir and NiAl, derived from measurements (three are those of functionals that match molecular beams, one of them RPBE), the mean absolute error was 0.41 eV (46% of the mean size) in rev-vdW-DF2, 0.50 (55%) in r²SCAN+rVV10, 0.35 (39%) in optB88-vdW and 0.16 (18%) in RPBE. On average rev-vdW-DF2 put the 7 from the gas 0.56 eV (77%) too low, the 5 splittings on the surface 0.29 eV (31%) too low and the 3 recombinations 0.28 eV (22%) too high. In rev-vdW-DF2, 29 differences between them of over 0.2 eV (0.87 on average) were 58% off, and 86% had the right sign. So rev-vdW-DF2 missed our pass mark (0.2 eV and 25%, with differences under 50% off and 85% right in sign). RPBE met it. Trends between faces are barely tested. No measured case had a halogen, a precursor or a large ligand, or was on Mo or a silicide.", "A random 162 steps were searched again on PET-MAD alone, about three times as hard and from another seed. In rev-vdW-DF2 its top was over 0.1 eV lower (about 14% of a typical barrier) in 24, and that much higher in 11. Only 10 of the lower ones were converged saddles that lead to the products, and those were at most 0.5 eV lower.", "As a test of the program alone, VASP made r²SCAN+rVV10 single points on the same structures for 1099 steps of smaller fragments without spin. Its barriers differed from our DFT code's by a mean 0.004 eV (0.6% of their mean size), and by at most 0.03."], "outcome": "On the lowest proposed path DFT couldn't converge this step's saddle, so the barrier is only an estimate, which may be too high or too low. The top is no stationary point: DFT relaxed it with its reacting coordinates held where PET-MAD's path was highest, and with springs on any other bond within the adsorbate that was about to part. ", "in_rev-vdW-DF2": {"apart": {"SiH4*": "Si to 2 Ti; H to 1 Ti (×2)", "Cl*": "Cl to 1 Ti", "SiH3*": "Si to 3 Si and 2 Ti; H to 1 Ti (×2)"}, "at_the_top": {"bonds_to_the_slab_Å": {"Si1–Ti(s)": [2.65, 2.79], "H4–Ti(s)": [1.95], "Cl6–Ti(s)": [2.58]}, "own_bonds_Å": {"Si1–H2": 1.51, "Si1–H3": 1.5, "Si1–H4": 1.58, "H5–Cl6": 1.29}, "bader_charge_e": -0.58, "bader_charges_e": {"Si1": 1.41, "H2": -0.65, "H3": -0.64, "H4": -0.66, "H5": 0.29, "Cl6": -0.33}, "work_function_eV": {"clean": 4.38, "with_it": 4.52}, "d_band_centre_of_the_bonded_atoms_when_clean_eV": 1.04, "largest_move_of_a_slab_atom_Å": 0.16, "wavenumbers_cm-1": "525i 461i 57 68 108 147 160 232 340 423 512 739 923 1150 1662 2057 2083 2712"}}, "notes": ["HCl* has no energy, as it relaxed to Cl* + H*."], "run_times": ["a search for a fragment's poses with the learned potential PET-MAD (77 atoms): 301 s on 16 vCPUs (AMD EPYC).", "a search for a step's saddles with the learned potential PET-MAD (78 atoms): 3,676 s on 16 vCPUs (AMD EPYC).", "rev-vdW-DF2 search for a saddle and its ends in our DFT code, with the learned potential PET-MAD choosing the steps (78 atoms): 1,277 s on 16 vCPUs (Intel Xeon).", "rev-vdW-DF2 relaxation of a slab in our DFT code (72 atoms): 31 s on 16 vCPUs (AMD EPYC).", "rev-vdW-DF2 single point on a slab in our DFT code, with a search for lower electronic states, 3 runs (72 to 78 atoms): 14 to 354 s each on 16 vCPUs (AMD EPYC, Intel Xeon).", "r²SCAN+rVV10 single point on a slab in our DFT code, with a search for lower electronic states, 2 runs (72 to 78 atoms): 104 to 111 s each on 16 vCPUs (AMD EPYC).", "optB88-vdW single point on a slab in our DFT code, with a search for lower electronic states, 2 runs (72 to 78 atoms): 31 to 71 s each on 16 vCPUs (AMD EPYC, Intel Xeon).", "RPBE single point on a slab in our DFT code, with a search for lower electronic states, 2 runs (72 to 78 atoms): 40 to 51 s each on 16 vCPUs (Intel Xeon).", "searches for saddles and their ends with a learned potential, and not DFT (78 atoms): 38 s on one shared H100.", "rev-vdW-DF2 force constants of an adsorbate by finite differences in our DFT code (78 atoms): 690 s on 16 vCPUs (Intel Xeon)."]}